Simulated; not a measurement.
{"formula": "SiS2", "space_group": "Ibam", "property": "point defect", "of": {"defect": "B on Si's site"}, "method": {"name": "HSE06 supercell at one k-point, with the atoms held where r²SCAN+rVV10 left them after a search in PBEsol, and corrected for its size", "program": "VASP 6.6.1, with our DFT code for the band gap and the permittivities, and pydefect 0.10.1 for the correction", "known_error": "Only two deep acceptors' levels were checked, which were 0.06 and 0.13 eV deeper than measured."}, "notes": ["Charges from +1 to −1 were calculated, in a supercell of 48 atoms whose images lie 11.0 Å apart. There, at one mean-value k-point, away from Γ, VASP relaxed six defect structures with PBEsol, and then, with r²SCAN+rVV10, the best at each charge that the defect held. A relaxation stops, often at its first step in the second functional, once it is predicted to gain under 4 meV more in the first or 8 meV in the second, and that gain is counted. One that runs out of steps may have up to 50 meV left. The size correction (after Kumagai and Oba) uses a static permittivity of 3.7 to 7.7 by axis.", "Only the nearest neighbours are listed, so longer bonds may be left out.", "The remaining notes are on the crystal's structure and ground state.", "The crystal lies 7 meV per atom above another structure of this formula, one from the Materials Project in space group P2_1/c, whose strongest bonds, judged by their lengths, form layers.", "A real form can lie above another if it is made at high pressure or temperature. DFT can also misrank two forms, as r²SCAN puts rutile above anatase, and hcp Co above bcc.", "The gap in r²SCAN+rVV10 is typically 20 to 30% too narrow, by our tests."], "caution": "Some of these results are doubtful; see the notes after them.", "values": {"host_band_gap_eV": 3.84, "stable_charges": [0, -1], "transition_levels": [{"charges": "0/-1", "above_valence_band_eV": 1.1, "below_conduction_band_eV": 2.74}]}, "structure": {"cell": {"a": 5.537, "b": 9.543, "c": 5.524}, "sites": [["Si", "4a", 0, 0, 0.25], ["S", "8j", 0.211, 0.1184, 0]], "relaxed_in": "r²SCAN+rVV10", "starting_structure": "a measured one from the Crystallography Open Database"}, "ground_state": {"method": "r²SCAN+rVV10", "program": "our DFT code", "energy_above_hull_meV_per_atom": 7, "magnetic_order": "none"}, "notes_on_the_results": {"notes": ["VASP then ran HSE06 on three of the defect's structures and on the perfect cell, with the atoms held. Those are the states that were stable in r²SCAN or might become so, and the hybrid hasn't tested any other charge. The valence-band top is the perfect cell's highest level, moved by r²SCAN's step from its k-point to the true top, and the gap of 3.8 eV is HSE06's by our DFT code.", "As the Fermi level rises through the gap, the defect's charge goes from 0 to −1. (0/−1) lies 1.10 eV above the valence-band top and 2.74 eV below the conduction-band bottom. No positive state was found to be stable in the gap (though the crossing (+1/0) lies only 0.33 eV inside the valence band).", "Counting from the valence-band top, the study from r²SCAN+rVV10's energies, in the same gap, has (+1/0) at 0.11 eV; (0/−1) at 1.27 eV. Not all of that study's levels are settled.", "At a charge of −1, it has 4 S at 1.95 Å, where Si had 4 S at 2.13 Å. At a charge of 0, with one unpaired electron and 83% of the atoms' spin on four S, it has 4 S at 1.93 Å, where Si had 4 S at 2.13 Å.", "HSE06 often makes so wide a gap too narrow, by a few tenths of an eV or, in the widest, by over 2 eV, so levels may lie further from one edge or both than is given, and one just inside the true gap may be missed."]}, "run_times": {"this_property": ["Our DFT code, r²SCAN single point, 2 runs (6 atoms): 6 s (72 k-points) and 8 s (245 k-points) on 4 vCPUs (AMD EPYC).", "Our DFT code, r²SCAN single point with band energies, 3 runs (6 atoms): from 6 s (72 k-points, bands at 18 k-points) to 11 s (72 k-points, bands at 97 k-points) on 4 vCPUs (AMD EPYC), summing to 24 s.", "Our DFT code, HSE06 single point with band energies (6 atoms, 32 k-points, bands at 2 k-points): 6 s on 16 vCPUs (AMD EPYC).", "Our DFT code, r²SCAN DFPT Γ-point phonons, permittivity and Born charges with their ground state (6 atoms, 72 k-points, further k-points of its own for the field's response): 10 s on 16 vCPUs (AMD EPYC).", "pydefect, finite-size charge corrections, 13 runs: 2 to 3 s each on 4 vCPUs, summing to 30 s.", "Its runs, timed or not, include those on the perfect crystal, and the semilocal search for the defect's structures."]}}